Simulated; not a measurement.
{"capacitor": "A film of polar (Pca2₁) Hf₀.₅Zr₀.₅O₂ (001), 8 cation planes thick, at the polar bulk's lattice, between NbN(001) electrodes", "model": "It's a periodic stack at 0 K, which starts as one domain with abrupt, coherent interfaces, though the search may move their outermost anions. One slab of the electrode joins the film's top to the next image's bottom, which shorts the capacitor. The cell's area is 52.8 Å², each plane has 4 of the film's cations, and the electrodes are strained onto it. The alloy is one ordered arrangement, with the same composition in every layer, so its gap can differ from a random alloy's. Unless a change is named, the film starts stoichiometric, with each face ending in half of a plane of O, one for each outermost cation. Polarisation is counted from the cubic fluorite's, with every O kept between its two planes of cations.", "method": "Plane-wave PAW DFT in VASP 6.6.1 at 520 eV, with 4 irreducible k-points, Gaussian smearing of 0.15 eV and no spin. For each face the learned potential PET-MAD proposed structures, from a basin-hopping search of the registry and the outermost atoms' places, at one orientation of the electrode. Where it found several low ones, they were ranked by three DFT steps each, in a film of 6 cation planes whose middle was held as in the bulk. The whole stack's atoms and its third cell vector were then relaxed in r²SCAN+rVV10, with PET-MAD proposing the steps. Every other method is a single point on that structure. A barrier is the distance from the Fermi level to the film's band edge, extrapolated to its outermost cations along the straight line of the electrostatic potential at its middle's atoms, whose slope is the field. In a polar (001) fluorite that line is fitted with a tail from each face, which falls to 31% a plane, so its field is the one that the middle would have without the faces' distortions. r²SCAN+rVV10's edges are those of a crystal that repeats the film's middle, on a Γ-centred mesh and without spin–orbit coupling. Each other method's edges are those, moved by its difference from r²SCAN+rVV10 in the bulk. r²SCAN+rVV10, PBEsol, LDA and RPBE, whose gaps are too small, are each self-consistent in the whole stack, as is TASK, whose gap is wider. The values with HSE06's edges keep r²SCAN+rVV10's potential and Fermi level in the stack. The polarisation is the Berry phase of the crystal that repeats the middle, and the displacement field adds the electrons' response to the film's field, by PBEsol's optical permittivity. A layer's offset is null where it lacks a fifth or more of the bulk's anions. A contact is a pair within 1.2 times the sum of its covalent radii, and isn't a bond where anions lie between two metals.", "known_errors": "These ideal interfaces miss our marks against measured ones, which are rough, oxidised and full of defects. Our 52 barriers with HSE06's edges are a mean of 0.6 eV (28%) off, counting three that we couldn't calculate as wholly wrong, and their changes between electrodes 0.47 eV (94%), with 71% of signs right. In GaN the Fermi level always came out too near the valence band, by up to 1.2 eV. In our own tests, HSE06 in the whole stack differed from its edges alone by a mean of 0.15 eV, and by up to 0.7 (25%). An electrode twice as thick moved two stacks' barriers by up to 0.07 eV (3%), and Quantum ESPRESSO matched VASP's PBEsol barriers to a mean of 0.01 eV (under 1%). The barriers' changes on switching also miss our mark. Eight are a mean of 0.7 eV (130%) from measured ones, which is worse than guessing no change. SrRuO₃'s screening length on BaTiO₃ is 2.1 and 3.4 times two measured ones. An electrode twice as thick moved two stacks' changes by 0.05 eV (14 and 10%). Faces of nearly the same energy can have very different barriers, and the search can miss a lower one. Between HfO₂, Hf₀.₅Zr₀.₅O₂ and ZrO₂ on one electrode, beyond the usual shift between those films, 30% of the barriers differed by over 0.25 eV (14% of their mean), and the worst by 2.5 eV, which can reverse the change on switching. So such a difference may come from the face that was found, and not from the film or electrode.", "numerical_checks": "The relaxation took 10 DFT points, and left a largest force of 0.028 eV/Å. With the faces' tails fitted, r²SCAN+rVV10's voltage across the film, as the top's barrier less the bottom's, is -1.19 V, where a plain line gives -0.81. A single point with spin gave no converged result. A finer k-mesh moves PBEsol's barriers by up to 0.001 eV (0.0% of its gap), and the voltage across the film from -1.103 to -1.102 V (by 0%).", "doubts": ["The electrode is strained by up to 6.6%."], "the_film's_bulk": {"lattice": "stress-free", "atoms_in_its_cell": 12, "that_cell's_r²SCAN+rVV10_edges_A": [5.245, 5.035, 5.057], "angles_deg": [90.0, 90.0, 90.0], "gaps_eV": {"r²SCAN+rVV10": 4.59, "PBEsol": 4.03, "LDA": 3.97, "RPBE": 4.14, "TASK": 5.33, "HSE06": 5.75}, "the_polar_phase's_r²SCAN+rVV10_polarisation_across_the_film_uC_per_cm2": 54.7, "its_PBEsol_optical_permittivity": 5.22}, "the_electrodes": {"crystal": "rock-salt NbN", "face": "NbN(001)", "r²SCAN+rVV10_bulk_a_b_c_A": [4.403, 4.403, 4.403], "principal_strains_to_fit_the_film_percent": [6.6, 2.3], "atomic_planes": 5, "atoms_in_its_first_plane": {"Nb": 5, "N": 5}}, "on_switching": {"about": "The downward state is the upward one inverted. Each polarity has its own lowest interfaces, so these include any change in their bonding or registry, which a real electrode may not follow. The effective screening length is ε₀ times the barrier's change over the displacement field's, and is negative where that bonding outweighs the imperfect screening.", "either_electrode": {"electron_barrier_with_the_polarisation_pointing_away_less_towards_it_eV": {"r²SCAN+rVV10": 1.19, "PBEsol": 1.1, "LDA": 1.11, "RPBE": 1.11, "TASK": 1.26, "the_methods_agree_in_sign": "yes", "PBEsol_on_a_finer_k-mesh": 1.1}, "r²SCAN+rVV10_effective_screening_length_A": 0.131}}, "polarised_upwards": {"outcome": "It stays polar, with 79% of the bulk's polarisation across its middle, though at a face it became distorted.", "between_the_outermost_cation_planes_A": 18.12, "barriers_at_the_bottom_and_top_eV": {"HSE06's edges on r²SCAN+rVV10's line-up": {"for_electrons": [2.76, 1.58], "for_holes": [3.0, 4.18]}, "r²SCAN+rVV10": {"for_electrons": [2.34, 1.15], "for_holes": [2.26, 3.45]}, "PBEsol": {"for_electrons": [2.05, 0.94], "for_holes": [1.98, 3.09]}, "LDA": {"for_electrons": [2.01, 0.9], "for_holes": [1.97, 3.08]}, "RPBE": {"for_electrons": [2.11, 1.0], "for_holes": [2.04, 3.15]}, "TASK": {"for_electrons": [2.72, 1.46], "for_holes": [2.61, 3.87]}, "PBEsol_on_a_finer_k-mesh": {"for_electrons": [2.05, 0.94], "for_holes": [1.99, 3.09]}}, "upward_field_in_the_film_MV_per_cm": {"r²SCAN+rVV10": -6.5, "PBEsol": -6.1, "LDA": -6.1, "RPBE": -6.1, "TASK": -7.0}, "r²SCAN+rVV10_in_the_middle": {"upward_polarisation_of_its_structure_at_no_field_uC_per_cm2": 43.0, "upward_displacement_field_uC_per_cm2": 40.0, "strain_across_the_film_percent": 0.3}, "r²SCAN+rVV10_cation_planes_from_the_bottom": {"height_A": [0.0, 2.88, 5.42, 7.96, 10.5, 13.03, 15.58, 18.12], "cations'_offset_above_their_layer's_anions_A": [null, 0.31, 0.22, 0.24, 0.24, 0.23, 0.23, null], "that_offset_in_the_bulk_A": [0.29, 0.29, 0.29, 0.29, 0.29, 0.29, 0.29, 0.29], "states_at_the_Fermi_level_per_eV_and_cation": [0.018, 0.0007, 5e-05, 8.2e-06, 4.2e-05, 0.00048, 0.0089, 0.097], "nearest_phase_of_each_pair_of_neighbouring_layers": ["distorted", "polar upwards, but distorted", "polar upwards", "polar upwards", "polar upwards", "polar upwards", "polar upwards"], "cations'_mean_Bader_charge_e": [2.6, 2.68, 2.68, 2.67, 2.67, 2.67, 2.67, 2.45]}, "r²SCAN+rVV10_interfaces": {"bottom": {"outermost_cations_to_the_electrode's_first_plane_A": 2.66, "that_plane's_buckling_A": 0.27, "outermost_non-metals'_heights_beyond_those_cations_A": {"O": [0.67, 0.67, 0.72, 0.75]}, "contacts_from_the_film_to_the_electrode": [{"pair": "O–Nb", "per_nm2": 9.5, "shortest_and_mean_A": [2.06, 2.1]}, {"pair": "Zr–N", "per_nm2": 1.9, "shortest_and_mean_A": [2.28, 2.28]}, {"pair": "Hf–N", "per_nm2": 3.8, "shortest_and_mean_A": [2.53, 2.59]}, {"pair": "Zr–Nb", "per_nm2": 11.4, "shortest_and_mean_A": [3.17, 3.4]}, {"pair": "Hf–Nb", "per_nm2": 15.1, "shortest_and_mean_A": [3.3, 3.61]}], "the_film_is_reconstructed_here": "Its outermost cations lie up to 2.1 Å from the bulk's sites, and its atoms under the outermost cations lie up to 2.0 Å from the bulk's sites.", "Bader_charge_of_the_electrode's_nearer_half_e_per_nm2": 1.59, "outermost_non-metals'_mean_Bader_charges_e": {"O": -1.34}, "search": "PET-MAD relaxed 192 structures, and DFT tried 4. In J/m² over the chosen one they had 0.00, 0.14, 0.15, 0.29 in r²SCAN+rVV10, roughly, and 0.00, 0.12, 0.18, 0.36 on PET-MAD."}, "top": {"outermost_cations_to_the_electrode's_first_plane_A": 2.47, "that_plane's_buckling_A": 0.42, "outermost_non-metals'_heights_beyond_those_cations_A": {"O": [0.48, 0.53, 0.53, 0.55]}, "contacts_from_the_film_to_the_electrode": [{"pair": "O–Nb", "per_nm2": 7.6, "shortest_and_mean_A": [2.07, 2.09]}, {"pair": "Hf–N", "per_nm2": 3.8, "shortest_and_mean_A": [2.3, 2.32]}, {"pair": "Zr–N", "per_nm2": 3.8, "shortest_and_mean_A": [2.31, 2.4]}, {"pair": "Zr–Nb", "per_nm2": 15.1, "shortest_and_mean_A": [3.16, 3.5]}, {"pair": "Hf–Nb", "per_nm2": 13.3, "shortest_and_mean_A": [3.18, 3.45]}], "Bader_charge_of_the_electrode's_nearer_half_e_per_nm2": -0.4, "outermost_non-metals'_mean_Bader_charges_e": {"O": -1.34}, "search": "PET-MAD relaxed 192 structures, and DFT tried 4. In J/m² over the chosen one they had 0.19, 0.00, 0.10, 0.05 in r²SCAN+rVV10, roughly, and -0.13, 0.00, 0.02, 0.02 on PET-MAD."}}, "r²SCAN+rVV10_structure": {"formula": "O64Zr16Hf16Nb25N25", "cell_A": [[5.247, 5.035, 0.0], [-5.244, 5.035, 0.0], [-0.953, -3.048, 31.884]], "only_these_atoms_are_printed": "those from 0.7 Å inside the outermost cations' planes to 3.7 Å outside", "atoms_x_y_z_A": "Nb -0.23 9.69 -2.76; Nb -2.36 3.85 -2.75; Nb 0.50 2.90 -2.74; Nb 2.10 6.15 -2.74; Nb -1.23 7.02 -2.71; N -3.53 5.91 -2.67; N 2.93 3.86 -2.65; N -1.23 1.84 -2.59; N -0.36 4.87 -2.53; N 0.83 7.78 -2.49; O 2.02 5.64 -0.75; O 0.92 2.97 -0.72; O -2.40 4.16 -0.67; O 4.96 4.83 -0.67; O -1.74 6.89 -0.62; Zr -3.73 5.86 -0.40; Hf 3.16 3.85 -0.13; Hf 0.07 4.86 0.08; Zr 2.36 7.45 0.44; Zr -2.99 5.61 18.06; Hf -0.64 2.07 18.08; Hf 0.42 7.70 18.16; Zr 2.67 4.39 18.16; O 4.97 4.97 18.60; O 1.26 2.59 18.64; O -1.31 6.69 18.65; O 1.82 6.19 18.67; N -1.14 2.02 20.32; N 2.91 3.99 20.43; N 0.66 7.92 20.49; N -3.35 5.74 20.51; N -0.18 4.85 20.54; Nb -2.00 3.98 20.69; Nb 4.90 5.03 20.70; Nb -1.29 6.86 20.71; Nb 1.56 5.88 20.72; Nb 0.99 2.75 20.74"}}, "run_times": ["r²SCAN+rVV10 relaxation of the film's bulk crystal in VASP (12 atoms): 974 s on 32 vCPUs (AMD EPYC).", "r²SCAN+rVV10, PBEsol, LDA, RPBE, TASK band edges of the film's bulk crystal in VASP (12 atoms): 110 s on 32 vCPUs (AMD EPYC).", "HSE06 band edges of the film's bulk crystal in VASP (12 atoms): 2,856 s on 32 vCPUs (AMD EPYC).", "r²SCAN+rVV10 Berry phases and PBEsol optical permittivity of the film's bulk crystal in VASP (12 atoms): 1,084 s on 32 vCPUs (AMD EPYC).", "r²SCAN+rVV10 relaxation of an electrode's bulk crystal in VASP (8 atoms): 891 s on 16 vCPUs (AMD EPYC).", "search for an interface's structure with the learned potential PET-MAD, 2 runs (98 atoms): 696 to 718 s each on 32 vCPUs (AMD EPYC).", "first relaxation of a capacitor with the learned potential PET-MAD, 8 runs (122 to 146 atoms): 17 to 25 s each on 8 vCPUs (AMD EPYC, Intel Xeon).", "r²SCAN+rVV10 relaxation of a capacitor in VASP, with steps from PET-MAD, 9 runs (122 to 146 atoms): 2,259 to 4,256 s each on 32 vCPUs (AMD EPYC, Intel Xeon).", "r²SCAN+rVV10 single point of a capacitor in VASP, with Bader charges by critic2 (146 atoms): 1,202 s on 32 vCPUs (AMD EPYC).", "PBEsol, LDA, RPBE single points of a capacitor in VASP (146 atoms): 1,120 s on 32 vCPUs (AMD EPYC).", "PBEsol single point of a capacitor in VASP (146 atoms): 1,341 s on 32 vCPUs (AMD EPYC).", "r²SCAN+rVV10 single point of a capacitor with spin in VASP, with no result: 22,166 s on 32 vCPUs (Intel Xeon).", "TASK single point of a capacitor in VASP (146 atoms): 1,439 s on 32 vCPUs (Intel Xeon).", "r²SCAN+rVV10 band edges and Berry phase of a crystal that repeats the film's middle in VASP (12 atoms): 88 s on 32 vCPUs (Intel Xeon)."]}